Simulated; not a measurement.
{"formula": "HfVTe4", "space_group": "P2/m", "property": "plasma frequency and Fermi velocity", "method": {"name": "r²SCAN+rVV10", "program": "The DFT code and BoltzTraP2 26.3.1", "known_error": "In our tests on 28 metals, its plasma frequencies missed the measured ones by 13% in the median and were mostly too high, most of all in the magnets Fe and FeSn, at 1.7 and 2.6 times the measured."}, "notes": ["BoltzTraP2 interpolated the bands from 865 irreducible k-points. The sums over the Fermi surface are at 300 K, without spin–orbit coupling. The plasma frequency is Drude's, unscreened. All electrons are taken to have one mean free path λ, which isn't calculated. Correlations that make electrons heavier are left out.", "These are the figures of the magnetic order that is given, and can change much with that order.", "The remaining notes are on the crystal's structure and ground state.", "r²SCAN+rVV10 can give a metal moments that are too large, or that the real one lacks, and can choose the wrong order."], "caution": "The crystal's structure or ground state is in some doubt; see the notes after the results.", "values": {"plasma_frequency_eV": 2.15, "rms_fermi_velocity_1e5_m_per_s": 3.89, "resistivity_times_mean_free_path_1e-16_ohm_m2": 50.9, "lowest_plasma_frequency_eV": 1.01, "highest_plasma_frequency_eV": 2.7, "resistivity_times_mean_free_path_along_best_axis_1e-16_ohm_m2": 32.9, "resistivity_times_mean_free_path_along_worst_axis_1e-16_ohm_m2": 126, "spin_polarisation_of_current_percent": -49}, "structure": {"cell": {"a": 6.611, "b": 3.795, "c": 7.282, "beta": 107.13}, "sites": [["Hf", "1a", 0, 0, 0], ["V", "1e", 0.5, 0.5, 0], ["Te", "2m", 0.2649, 0, 0.7538], ["Te", "2n", 0.2574, 0.5, 0.2559]], "relaxed_in": "r²SCAN+rVV10", "starting_structure": "a calculated one from the Alexandria database"}, "ground_state": {"method": "r²SCAN+rVV10", "program": "dft", "energy_above_hull_meV_per_atom": 79, "magnetic_order": "ferromagnetic", "kind_of_order_is_decided_in_this_method": false}, "notes_on_the_results": {"notes": ["The plasma frequency is 2.70 eV along b, 2.36 at 2° from a and 1.01 at 2° from the normal to the ab plane, with a root mean square of 2.15.", "The resistivity times λ is 32.9 × 10⁻¹⁶ Ω m² along b, 48.3 at 7° from a and 126 at 7° from the normal to the ab plane, with a harmonic mean of 50.9.", "The mean plasma frequency is 1.09 eV for the majority spin and 1.86 eV for the minority spin, which add in squares. In these sums the two spins have 0.26 and 0.08 states per eV and atom, with root-mean-square velocities of 2.26 and 6.77 × 10⁵ m/s. With one relaxation time, the current's spin polarisation is 49%, in favour of the minority spin.", "The remaining notes are on the crystal's structure and ground state.", "The magnetic order is undecided, since the lowest states are too close to rank with confidence."]}, "run_times": {"this_property": ["r²SCAN+rVV10 single point with band energies, 5 runs (6 atoms, 560 k-points, spin-polarised): from 26 s (bands at 121 k-points) to 46 s (bands at 320 k-points) on 16 vCPUs (Intel Xeon), summing to 3.0 min.", "BoltzTraP2, band interpolation and Boltzmann transport, 3 runs (6 atoms): from 7 s (8 bands, 121 irreducible k-points) to 9 s (9 bands, 865 irreducible k-points) on 4 vCPUs (AMD EPYC), summing to 24 s.", "Together these used 50 vCPU-minutes."]}}